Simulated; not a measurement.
{"what": "the O 1s and Si 2p XPS lines at a defect", "defect": "interstitial O", "place": "0.8 Å into the Si from interface 1, the upper (001) face of Si under SiO₂", "stack": "HfO₂/SiO₂ on Si(001)", "series": ["XPS lines: interstitial O in a stack of HfO₂/SiO₂ on Si(001), by its depth at interface 1, the upper (001) face of Si under SiO₂"], "model": "The clean cell has 289 atoms and is 10.9 × 10.9 Å in the plane. It repeats 16 Å of Si, 6 Å of amorphous SiO₂, 10 Å of amorphous HfO₂ and 6 Å of amorphous SiO₂, with no vacuum. The cell is a periodic stack of 16 Å of Si(001), at its own r²SCAN lattice in the plane, and 10 Å of amorphous HfO₂, of about 9.5 g/cm³, with 6 Å of amorphous SiO₂ between them on each side. The channel's two faces have 24 Si–O and 4 Si–H bonds, and 2 Si–Si between their own atoms. The film has just enough oxygen to close every shell. The learned potentials NEP89 and PET-MAD melted the film and cooled it over about 160 ps, with restraints that kept the faces' chosen bonds, the layers and a small dipole, and kept it from crystallising. It was chosen from several such quenches for a clean gap and a weak field in the channel, in r²SCAN. r²SCAN made and undid 24 defects in it, to let it settle, and relaxed its atoms and its period. A real interface has many local structures, and this is only one model.", "method": "XPS binding energies by ΔSCF in VASP 6.6.1, with plane waves to 420 eV and PAW potentials, in the screened hybrid HSE06, the meta-GGA r²SCAN and the GGA PBEsol, each self-consistent. A binding energy is the total energy with one core electron taken from one atom, less the ground state's, with the atoms held. The valence electrons relax about the hole. The hole is spherical and has no spin, and the other core electrons are frozen, so there are no multiplets, spin–orbit splittings, satellites or widths. The structures were relaxed beforehand in our DFT code's HSE06. The runs have the one k-point (¼, ¼, ¼). The electron leaves the cell, and the hole's periodic images are removed by this study's own solution of Komsa and Pasquarello's model, with the layers' calculated optical permittivities. That leaves a lone hole at its nearest interface, with the thick layer on each side going on for ever, and with any layer of under 8.5 Å between them as it is. No layer has free carriers. The defect has the lowest form that a search found near its site, from starts that were built by rule or proposed by learned potentials. It's named as it was built, and its bonds show what it became. Only a few of the added and near atoms have a hole. Most near ones were picked for a bond to an added atom or for the largest change of their potential in our DFT code, so they aren't typical. Each charge has the spin that a search for lower electronic states found in our DFT code, and keeps it with the hole. Of the charges that stayed at the defect, those given are up to three that HSE06 has lowest as the Fermi level crosses the gap of Si, with the one at its top, and the neutral one of a bare O vacancy. None under −4 was tried, and those over +4 only for some impurities and added protons. The defect's own images are removed by that model too, with static permittivities, and its cell is lined up with the clean stack at the far atoms. The PAW files are H, Hf_sv_GW, O and Si_GW. VASP's warning from BRMIX comes once, as a charged cell's run starts from neutral atoms' densities, and is harmless there. Where mixing didn't settle, a run went on by direct minimisation, and any error from FEXCP is that first try's.", "known_errors": "Against measurements, this study's HSE06 values (r²SCAN's at metals) were off on average by 0.32 eV (28.4%) in 55 shifts of atoms at interfaces or defects (with the right sign in 50 of the 51 of 0.3 eV or more), 0.33 eV (12.1%) in 16 shifts between layers (with the right sign in 16 of the 16 of 0.3 eV or more) and 0.42 eV (42% of a typical shift of 1 eV) in 38 lines counted from another element's or from a metal's Fermi level. Our marks are 25% with nine right signs in ten for each of the first two groups, and 0.5 eV for the third. By those, the first misses. Without GeO₂'s values, whose miss led us to change Ge's PAW file, the first group was 0.29 eV (26.6%) off, and the first misses. 49 more measured values have no calculated one. A measured peak's assignment to a bonding is itself often inferred, and some were measured on another shell, as Ga's and Ge's 3d. Of the shifts in the first two groups, O's 12 were 0.50 eV (32.1%) off; Si's 36 were 0.20 eV (10.8%) off. As a test of the frozen core, HSE06's shifts between gas molecules were set against all-electron ΔSCF in PySCF: O 1s was, on average over 15 shifts, 0.02 eV (1%) off; Si 2p was, on average over 5 shifts, 0.26 eV (12%) too large. In r²SCAN, a cell of twice the area moved six shifts in three clean stacks by up to 0.04 eV (4% of a shift of 1 eV), and a 4 × 4 mesh of k-points by up to 0.01. A shift between two layers includes this model's interface dipole. Its error can only be judged from the band offsets, which have the functional's own error too. In our DFT code's HSE06 its barrier for holes from Si into amorphous SiO₂, as a mean over its interfaces, is 0.61 eV (14%) under the median of 4 laboratories' measurements. In our DFT code's HSE06 its barrier for holes from amorphous HfO₂ into amorphous SiO₂, as a mean over its interfaces, is 0.54 eV (53%) under the median of 2 laboratories' measurements. Over this study's defects the size checks average 0.02, 0.03 and 0.07 eV at charges 0, ±1 and ±2 (about 9, 3 and 6% of the initial-state changes), though far-reaching forms have none. At ±3 and ±4, where few have one, the correction for the defect's images averages 0.4 eV (25%). No higher charge has one, so those are the least sure. ", "notes": ["A hole and its periodic images can pull an empty level under the filled ones, and the lowest state then has electrons in that level, which sudden photoemission need not put there. Where that happened or was likely, or the run didn't settle, the value is instead that of the state which direct minimisation reaches from the ground state's orbitals, with no empty bands, of which VASP warns. That is so in PBEsol for O212 in the clean stack and O142 in the clean stack, and in r²SCAN and PBEsol for O247 in the clean stack."], "conventions": "A shift is positive where the binding energy is higher, and counts from a layer's mean line in the clean stack: O 1s from that of the amorphous SiO₂ between interfaces 1 and 2 and Si 2p from that of the Si. A mean line is that of the layer's regular inner atoms, with their mean initial state and the mean screening of up to three of them. A shift's initial-state part is that of the core's Kohn–Sham level in the ground state, and its final-state part is the rest, which comes from how the hole is screened. Each binding energy is calculated as a difference from the same line in a gas, and put on an absolute scale by the measured O 1s at 539.9 eV in H₂O (as given in Huang, J. Chem. Theory Comput., 20, 7990, 2024) and Si 2p at 107.3 eV in SiH₄ (as given in Ozaki, arXiv:1607.05544, 2016). A shift uses no measured value. The valence edge of Si is its bulk's, at the layer's middle in the clean stack, in each functional's own bands, and a crystal's includes spin–orbit coupling. Its distance from this cell's last filled level is our DFT code's, with r²SCAN's for PBEsol. A measurement from the Fermi level is higher by that level's height over the edge. An IAO charge is an atom's charge in our DFT code's intrinsic atomic orbitals, in HSE06, without the hole. Atoms keep their numbers in the clean stack. A depth counts from the plane that divides two layers, which an interface's own atoms can lie on either side of. Interface 1 is the upper (001) face of Si under SiO₂. Interface 2 is the first interface of SiO₂ with HfO₂. Interface 3 is the second interface of SiO₂ with HfO₂. Interface 4 is the lower (001) face of Si under SiO₂. Added atoms follow the last. A change is an atom's binding energy with the defect, less its own in the clean stack. Places in Å count from the defect's centre, with z across the layers. A size check is what a cell of twice the area, relaxed again, would add to a line's initial-state part, going by the potential at that atom in our DFT code's HSE06. The values don't include it.", "mean_lines_of_the_clean_stack": [{"line": "Si 2p", "layer": "Si", "inner_atoms": 64, "of_which_a_hole_counts_in_the_mean": 1, "shift_eV": "the zero", "Si 2p binding energy from the valence edge of Si, eV": {"HSE06": 99.13, "r²SCAN": 99.28, "PBEsol": 99.59}, "standard_deviation_of_their_initial_state_shifts_in_PBEsol_eV": 0.07, "slope_of_the_layer's_initial_state_shifts_along_z_in_PBEsol_eV_per_nm": 0.03, "part of the line that is screening by the other layers, in the continuum model, eV": 0.02}, {"line": "Si 2p", "layer": "amorphous SiO₂ between interfaces 1 and 2", "inner_atoms": 9, "of_which_a_hole_counts_in_the_mean": 3, "shift_eV": {"HSE06": 3.74, "r²SCAN": 3.83, "PBEsol": 3.45}, "Si 2p binding energy from the valence edge of Si, eV": {"HSE06": 102.87, "r²SCAN": 103.11, "PBEsol": 103.04}, "standard_deviation_of_their_initial_state_shifts_in_PBEsol_eV": 0.21, "slope_of_the_layer's_initial_state_shifts_along_z_in_PBEsol_eV_per_nm": -0.34, "part of the line that is screening by the other layers, in the continuum model, eV": -0.54}, {"line": "O 1s", "layer": "amorphous SiO₂ between interfaces 1 and 2", "inner_atoms": 14, "of_which_a_hole_counts_in_the_mean": 3, "shift_eV": "the zero", "O 1s binding energy from the valence edge of Si, eV": {"HSE06": 531.96, "r²SCAN": 532.28, "PBEsol": 532.44}, "standard_deviation_of_their_initial_state_shifts_in_PBEsol_eV": 0.16, "slope_of_the_layer's_initial_state_shifts_along_z_in_PBEsol_eV_per_nm": -0.34, "part of the line that is screening by the other layers, in the continuum model, eV": -0.54}, {"line": "O 1s", "layer": "amorphous HfO₂", "inner_atoms": 27, "of_which_a_hole_counts_in_the_mean": 3, "shift_eV": {"HSE06": -1.33, "r²SCAN": -1.4, "PBEsol": -1.32}, "O 1s binding energy from the valence edge of Si, eV": {"HSE06": 530.63, "r²SCAN": 530.88, "PBEsol": 531.12}, "standard_deviation_of_their_initial_state_shifts_in_PBEsol_eV": 0.23, "slope_of_the_layer's_initial_state_shifts_along_z_in_PBEsol_eV_per_nm": 0.02, "part of the line that is screening by the other layers, in the continuum model, eV": 0.01}, {"line": "Si 2p", "layer": "amorphous SiO₂ between interfaces 3 and 4", "inner_atoms": 8, "of_which_a_hole_counts_in_the_mean": 3, "shift_eV": {"HSE06": 3.92, "r²SCAN": 4.01, "PBEsol": 3.61}, "Si 2p binding energy from the valence edge of Si, eV": {"HSE06": 103.06, "r²SCAN": 103.29, "PBEsol": 103.2}, "standard_deviation_of_their_initial_state_shifts_in_PBEsol_eV": 0.54, "slope_of_the_layer's_initial_state_shifts_along_z_in_PBEsol_eV_per_nm": -0.11, "part of the line that is screening by the other layers, in the continuum model, eV": -0.56}, {"line": "O 1s", "layer": "amorphous SiO₂ between interfaces 3 and 4", "inner_atoms": 16, "of_which_a_hole_counts_in_the_mean": 3, "shift_eV": {"HSE06": 0.06, "r²SCAN": 0.05, "PBEsol": 0.03}, "O 1s binding energy from the valence edge of Si, eV": {"HSE06": 532.02, "r²SCAN": 532.33, "PBEsol": 532.47}, "standard_deviation_of_their_initial_state_shifts_in_PBEsol_eV": 0.33, "slope_of_the_layer's_initial_state_shifts_along_z_in_PBEsol_eV_per_nm": -0.11, "part of the line that is screening by the other layers, in the continuum model, eV": -0.53}], "the_same_atoms_in_the_clean_stack": [{"atom": "Si85", "place": "1.7 Å into the Si from interface 1", "bonds_angstrom": {"Si77": 2.366, "Si94": 2.368, "Si80": 2.379, "Si95": 2.388}, "iao_charge": -0.18, "Si 2p shift, eV": {"HSE06": -0.06, "r²SCAN": -0.07, "PBEsol": -0.07}, "parts_of_PBEsol's_shift_eV": {"initial_state": -0.17, "final_state": 0.1}}, {"atom": "Si95", "place": "0.4 Å into the Si from interface 1", "bonds_angstrom": {"O106": 1.628, "O99": 1.63, "Si84": 2.341, "Si85": 2.388}, "iao_charge": 1.08, "Si 2p shift, eV": {"HSE06": 1.8, "r²SCAN": 1.83, "PBEsol": 1.63}, "parts_of_PBEsol's_shift_eV": {"initial_state": 0.94, "final_state": 0.69}}, {"atom": "O106", "place": "1.0 Å into the amorphous SiO₂ from interface 1", "bonds_angstrom": {"Si160": 1.606, "Si95": 1.628}, "bond_angles_degrees": [144], "iao_charge": -0.9, "O 1s shift, eV": {"HSE06": -0.52, "r²SCAN": -0.53, "PBEsol": -0.5}, "parts_of_PBEsol's_shift_eV": {"initial_state": -0.08, "final_state": -0.42}}], "with_the_defect": [{"charge": "0", "net_spin_moment_mu_B": 0, "Fermi levels at which our DFT code's HSE06 has it lowest of the charges that stayed at the defect, in eV over the valence edge of Si where that layer comes nearest, in a gap of 1.13 eV": [0.0, 1.13], "place": "0.8 Å into the Si from interface 1", "new_bonds_angstrom": {"Si85–O290": 1.65, "Si95–O290": 1.61}, "broken_bonds_angstrom": {"Si85–Si95": 3.04}, "atoms_with_a_hole": [{"atom": "O290", "which": "added", "place": "0.8 Å into the Si from interface 1", "bonds_angstrom": {"Si95": 1.612, "Si85": 1.645}, "bond_angles_degrees": [137], "iao_charge": -0.91, "O 1s shift, eV": {"HSE06": -1.11, "r²SCAN": -1.1, "PBEsol": -1.07}, "parts_of_PBEsol's_shift_eV": {"initial_state": -0.13, "final_state": -0.94}, "size_check_eV": -0.02}, {"atom": "Si85", "which": "bonded to the added O", "place": "1.9 Å into the Si from interface 1", "bonds_angstrom": {"O290": 1.645, "Si77": 2.332, "Si94": 2.343, "Si80": 2.366}, "iao_charge": 0.48, "Si 2p shift, eV": {"HSE06": 0.68, "r²SCAN": 0.69, "PBEsol": 0.6}, "parts_of_PBEsol's_shift_eV": {"initial_state": 0.25, "final_state": 0.35}, "change_eV": {"HSE06": 0.74, "r²SCAN": 0.77, "PBEsol": 0.67}, "parts_of_PBEsol's_change_eV": {"initial_state": 0.42, "final_state": 0.25}, "size_check_eV": 0.0}, {"atom": "Si95", "which": "bonded to the added O", "place": "0.2 Å into the Si from interface 1", "bonds_angstrom": {"O290": 1.612, "O106": 1.615, "O99": 1.62, "Si84": 2.305}, "iao_charge": 1.46, "Si 2p shift, eV": {"HSE06": 2.25, "r²SCAN": 2.32, "PBEsol": 2.05}, "parts_of_PBEsol's_shift_eV": {"initial_state": 0.9, "final_state": 1.15}, "change_eV": {"HSE06": 0.45, "r²SCAN": 0.49, "PBEsol": 0.42}, "parts_of_PBEsol's_change_eV": {"initial_state": -0.04, "final_state": 0.46}, "size_check_eV": 0.0}, {"atom": "O106", "which": "2.6 Å from the defect's centre", "place": "1.3 Å into the amorphous SiO₂ from interface 1", "bonds_angstrom": {"Si160": 1.61, "Si95": 1.615}, "bond_angles_degrees": [134], "iao_charge": -0.92, "O 1s shift, eV": {"HSE06": -0.35, "r²SCAN": -0.36, "PBEsol": -0.34}, "parts_of_PBEsol's_shift_eV": {"initial_state": -0.16, "final_state": -0.18}, "change_eV": {"HSE06": 0.17, "r²SCAN": 0.17, "PBEsol": 0.16}, "parts_of_PBEsol's_change_eV": {"initial_state": -0.08, "final_state": 0.24}, "size_check_eV": 0.0}], "near_atoms_angstrom": {"O290": [0.0, 0.0, 0.0], "Si95": [-0.38, 1.44, 0.61], "Si85": [1.1, -0.62, -1.06], "O99": [1.0, 2.25, 0.85], "O106": [-1.05, 1.23, 2.06], "O220": [0.4, -0.83, 2.92], "Si77": [-0.31, -1.91, -2.38], "Si84": [-1.82, 2.47, -0.86], "Si94": [2.75, -1.63, 0.26], "Si160": [-0.77, 0.22, 3.29], "Si80": [2.33, 0.92, -2.37], "O105": [2.09, -2.29, 1.6], "O101": [-2.98, -1.17, 1.5], "Si82": [-1.72, -3.21, -1.0], "Si90": [-3.36, -1.99, 0.15], "Si76": [-3.03, 0.97, -2.3], "Si251": [1.76, -1.71, 3.07]}, "PBEsol's initial-state changes of the near atoms' lines, with no hole, eV": {"Si95 2p": -0.04, "Si85 2p": 0.42, "O99 1s": 0.01, "O106 1s": -0.08, "O220 1s": 0.02, "Si77 2p": -0.21, "Si84 2p": -0.05, "Si94 2p": -0.14, "Si160 2p": -0.04, "Si80 2p": -0.09, "O105 1s": 0.02, "O101 1s": 0.04, "Si82 2p": 0.02, "Si90 2p": 0.05, "Si76 2p": 0.05, "Si251 2p": 0.07}}], "agreement_of_the_functionals_on_the_changes": {"margin": 0.1, "all methods": {"on_each_atom's_sign": {"agree": 3, "disagree": 0}, "on_each_pair's_order": {"agree": 3, "disagree": 0}}, "r²SCAN against HSE06": {"on_each_atom's_sign": {"agree": 3, "disagree": 0}, "on_each_pair's_order": {"agree": 3, "disagree": 0}, "mean_difference": 0.0233, "mean_absolute_difference_as_percent_of_the_mean_size": 5.1, "mean_absolute_difference_in_changes_between_atoms_as_percent_of_their_mean_size": 7.0}, "PBEsol against HSE06": {"on_each_atom's_sign": {"agree": 3, "disagree": 0}, "on_each_pair's_order": {"agree": 3, "disagree": 0}, "mean_difference": -0.0367, "mean_absolute_difference_as_percent_of_the_mean_size": 8.1, "mean_absolute_difference_in_changes_between_atoms_as_percent_of_their_mean_size": 10.5}}, "median minutes for one hole on 32 CPUs, with each functional starting from the last one's orbitals": {"PBEsol": 8.8, "r²SCAN": 9.6, "HSE06": 67.1}, "run_times": ["single points of the ground state in VASP, in PBEsol, then r²SCAN, then HSE06, 2 runs (289 to 290 atoms): 4,822 to 6,128 s each on 32 vCPUs (AMD EPYC).", "single points with a core hole in VASP, in PBEsol, then r²SCAN, then HSE06, 23 runs (289 to 290 atoms): 3,129 to 15,198 s each on 32 vCPUs (AMD EPYC, Intel Xeon).", "single points with a core hole and no empty bands in VASP, from PBEsol's ground state, in PBEsol, 2 runs (289 atoms): 445 to 463 s each on 32 vCPUs (AMD EPYC).", "single points with a core hole and no empty bands in VASP, from PBEsol's ground state, in PBEsol, then r²SCAN (289 atoms): 1,082 s on 32 vCPUs (AMD EPYC)."]}